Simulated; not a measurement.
{"formula": "Sr2HgAs2", "space_group": "Cmc2_1", "property": "effective masses", "method": {"name": "r²SCAN+rVV10 without spin–orbit coupling or phonons, as the bare bands' conductivity masses, averaged over each edge's carriers at 300 K", "program": "The DFT code and BoltzTraP2 26.3.1", "known_error": "In our tests against HSE06 with spin–orbit coupling, r²SCAN's mean masses were 8% off for the electrons of 12 semiconductors and 13% off for the holes of nine, which were mostly too light."}, "notes": ["A carrier's mass is the harmonic mean over directions.", "The distance to the next band is the least at one k-point, among the states within 0.1 eV of the edge.", "Spin–orbit coupling on its heavy atoms can change the masses markedly."], "caution": "The crystal's structure or ground state is in some doubt; see the notes after the results.", "structure": {"cell": {"a": 4.449, "b": 16.905, "c": 7.545}, "sites": [["Sr", "4a", 0, 0.0319, 0], ["Sr", "4a", 0, 0.2027, 0.3463], ["Hg", "4a", 0, 0.4032, 0.1594], ["As", "4a", 0, 0.1761, 0.7573], ["As", "4a", 0, 0.4346, 0.7912]], "relaxed_in": "r²SCAN+rVV10", "starting_structure": "a calculated one, made by putting other elements into a structure from the Materials Project or the Crystallography Open Database and relaxing it with the learned potential PET-OMat"}, "values": {"electron_mass_mₑ": 0.12, "electron_masses_by_direction_mₑ": {"along b": 0.1, "along a": 0.13, "along c": 0.13}, "electron_density_of_states_mass_mₑ": 0.11, "effective_density_of_conduction_states_at_300_K_per_cm3": 8.9e+17, "conduction_bottom_at": "Γ", "distance_to_the_next_conduction_band_eV": 0.73, "hole_mass_mₑ": 0.34, "hole_masses_by_direction_mₑ": {"along a": 0.15, "along b": 0.7, "along c": 1.2}, "hole_density_of_states_mass_mₑ": 0.45, "effective_density_of_valence_states_at_300_K_per_cm3": 7.7e+18, "valence_top_at": "Γ", "distance_to_the_next_valence_band_eV": 0.12}, "ground_state": {"method": "r²SCAN+rVV10", "program": "dft", "energy_above_hull_meV_per_atom": 0, "magnetic_order": "none"}, "notes_on_the_results": {"notes": ["The remaining notes are on the crystal's structure and ground state.", "In r²SCAN+rVV10, a gap as narrow as this crystal's is often half the real one, or less."]}, "run_times": {"this_property": ["r²SCAN+rVV10 single point with band energies, 6 runs (10 atoms, 80 k-points): from 12 s (bands at 42 k-points) to 47 s (bands at 320 k-points) on 16 vCPUs (Intel Xeon), summing to 2.7 min.", "BoltzTraP2, band interpolation and Boltzmann transport (10 atoms, 5 bands, 332 irreducible k-points): 14 s on 4 vCPUs (AMD EPYC).", "Together these used 44 vCPU-minutes."]}}